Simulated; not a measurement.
{"formula": "C5H5N2NaO4", "space_group": "P-1", "property": "Seebeck coefficient against doping and temperature", "of": {"carriers": "holes"}, "method": {"name": "Boltzmann equation at a constant relaxation time, on r²SCAN's bands with spin–orbit coupling and without rVV10", "program": "The DFT code and BoltzTraP2 26.3.1", "known_error": "In our only tests with gaps over 1 eV in r²SCAN, on three oxides and TiCoSb, whose gaps reach 2.2 eV, it fell short of all 14 measured coefficients, typically by a third. Our checks add no k-points between the lines that a note describes, so a value can occasionally be off by several times what they show, above all where many bands cross near an edge, as in a supercell."}, "notes": ["Each mass is that of one parabolic band with as many holes and the same conductivity or Seebeck coefficient.", "While one sign of carrier conducts, the coefficient depends on how the relaxation time changes with energy, and not on its length. The second set of values has scattering in proportion to the density of states, which in doped crystals missed measurements by more, nearly always falling short, and sometimes had the wrong sign.", "The highest power factor is sought among the dopings of 10¹⁷ to 10²¹ per cm³ that give the coefficient the carriers' own sign, and leave the Fermi level within 0.5 eV of the gap.", "Doping only moves the Fermi level in the static crystal's bands, which is crude at 10²¹ per cm³. Phonon drag and polarons are left out, and whether the crystal can be so doped or so heated isn't calculated.", "The remaining notes are on the crystal's structure and ground state.", "The gap in r²SCAN+rVV10 is typically 20 to 30% too narrow, by our tests."], "caution": "Some of these results are doubtful; see the notes after them.", "structure": {"cell": {"a": 3.508, "b": 10.077, "c": 10.629, "alpha": 108.53, "beta": 99.58, "gamma": 94.17}, "sites": [["Na", "2i", 0.2467, 0.1107, 0.4249], ["C", "2i", 0.3902, 0.2204, 0.163], ["C", "2i", 0.4081, 0.1719, 0.8702], ["C", "2i", 0.4338, 0.7071, 0.0247], ["C", "2i", 0.4417, 0.6819, 0.8878], ["C", "2i", 0.4395, 0.1669, 0.7379], ["O", "2i", 0.0896, 0.4627, 0.8227], ["O", "2i", 0.1829, 0.719, 0.513], ["O", "2i", 0.2752, 0.5356, 0.6678], ["O", "2i", 0.306, 0.0643, 0.6321], ["N", "2i", 0.2532, 0.1399, 0.2055], ["N", "2i", 0.2606, 0.5548, 0.7899], ["H", "2i", 0.0461, 0.6417, 0.4327], ["H", "2i", 0.2403, 0.6709, 0.5789], ["H", "2i", 0.2589, 0.0812, 0.8843], ["H", "2i", 0.2863, 0.6208, 0.0464], ["H", "2i", 0.4054, 0.738, 0.2703]], "relaxed_in": "r²SCAN+rVV10", "starting_structure": "a measured one from the Crystallography Open Database"}, "values": {"net_doping_per_cm3": [1e+18, 1e+19, 1e+20, 1e+21], "seebeck_coefficient_microvolt_per_K": {"300 K": [650, 452, 254, 69], "600 K": [714, 516, 318, 128], "900 K": [750, 552, 354, 159]}, "seebeck_coefficient_with_scattering_by_density_of_states_microvolt_per_K": {"300 K": [632, 434, 240, 70], "600 K": [701, 503, 305, 113], "900 K": [737, 539, 341, 146]}, "seebeck_coefficient_by_axis_microvolt_per_K": {"best conducting": {"300 K": [668, 470, 273, 82], "600 K": [730, 532, 334, 140], "900 K": [762, 564, 366, 168]}, "second": {"300 K": [629, 430, 231, 32], "600 K": [681, 483, 284, 94], "900 K": [720, 522, 324, 133]}, "third": {"300 K": [594, 395, 197, 16], "600 K": [657, 458, 260, 76], "900 K": [696, 498, 300, 109]}}, "conductivity_over_relaxation_time_1e18_per_ohm_m_s": {"300 K": [0.006, 0.06, 0.58, 4.5], "600 K": [0.0048, 0.048, 0.48, 4.1], "900 K": [0.0042, 0.042, 0.42, 3.8]}, "conductivity_over_relaxation_time_by_axis_1e18_per_ohm_m_s": {"best conducting": {"300 K": [0.011, 0.11, 1.1, 10], "600 K": [0.0099, 0.099, 0.99, 9.4], "900 K": [0.0092, 0.092, 0.92, 8.8]}, "second": {"300 K": [0.0062, 0.062, 0.6, 3.3], "600 K": [0.004, 0.04, 0.39, 2.7], "900 K": [0.003, 0.03, 0.29, 2.3]}, "third": {"300 K": [0.001, 0.01, 0.091, 0.35], "600 K": [0.00053, 0.0052, 0.049, 0.29], "900 K": [0.00035, 0.0035, 0.034, 0.24]}}, "undoped_seebeck_coefficient_microvolt_per_K": {"900 K": 211}, "undoped_seebeck_coefficient_with_scattering_by_density_of_states_microvolt_per_K": {"900 K": 432}, "undoped_seebeck_coefficient_by_axis_microvolt_per_K": {"best conducting": {"900 K": 42}, "second": {"900 K": 1099}, "third": {"900 K": 688}}, "undoped_conductivity_over_relaxation_time_1e18_per_ohm_m_s": {"900 K": 3.5e-05}, "undoped_conductivity_over_relaxation_time_by_axis_1e18_per_ohm_m_s": {"best conducting": {"900 K": 8.7e-05}, "second": {"900 K": 1.5e-05}, "third": {"900 K": 2.1e-06}}, "undoped_carriers_of_each_sign_per_cm3": {"900 K": 4900000000000000.0}, "fermi_level_below_the_valence_band_top_eV": {"300 K": [-0.14, -0.08, -0.02, 0.08], "600 K": [-0.33, -0.21, -0.09, 0.07], "900 K": [-0.53, -0.35, -0.17, 0.04]}, "conductivity_mass_in_electron_masses": {"300 K": [4.7, 4.7, 4.8, 6.2], "600 K": [5.8, 5.8, 5.9, 6.8], "900 K": [6.7, 6.7, 6.8, 7.5]}, "seebeck_mass_in_electron_masses": {"300 K": [3.4, 3.4, 3.3, 2.4], "600 K": [2.8, 2.8, 2.7, 2.5], "900 K": [2.4, 2.4, 2.4, 2.2]}, "highest_power_factor_over_relaxation_time_1e10_W_per_m_K2_s": {"300 K": 4.4, "600 K": 7.4, "900 K": 9.7}, "doping_at_that_power_factor_per_cm3": {"300 K": 2e+20, "600 K": 5e+20, "900 K": 8e+20}, "seebeck_coefficient_at_that_power_factor_microvolt_per_K": {"300 K": 180, "600 K": 176, "900 K": 181}, "gap_of_these_bands_eV": 1.95}, "ground_state": {"method": "r²SCAN+rVV10", "program": "dft", "energy_above_hull_meV_per_atom": 417, "magnetic_order": "none"}, "notes_on_the_results": {"notes": ["The bands have a gap of 1.95 eV, against a gap of 1.95 eV without spin–orbit coupling.", "Within 0.3 eV of their top, the valence bands have maxima at Γ (one valley) and at the zone-boundary point k = (0, 0.5, 0) (one valley, 0.16 eV lower). Here k is in the reciprocal axes of the conventional cell. Valleys with a barrier of under 15 meV between them count as one. Where two bands cross, the interpolation can make the crossing look like a valley.", "The sums count the calculated bands' states within 1.2 eV of the band edges, with BoltzTraP2's limit on the Fermi function's argument (fd._FD_XMAX) set to 60. For the second set, our script finds the mean squared velocity at each energy in bins of 0.005 meV, on up to eight randomly shifted k-meshes.", "BoltzTraP2 interpolated the bands from 254 k-points that symmetry leaves distinct, and misses further points near the edges by about 1 meV. The crystal's lattice planes lie up to 9.9 Å apart, so each k-point near a band edge was put on a line of 12 across the zone, at right angles to those planes. As a check, the sums were repeated with lines of half as many, and with a Fourier series that is smoother from one line to the next, each time with other random shifts. That changes the given tables of Seebeck coefficients and conductivities by 1% or less, with a coefficient's size taken as at least 86 μV/K and at most 500.", "The undoped values hang on the gap, and the coefficient above all on the assumption that electrons and holes have the same relaxation time. At 900 K they hold only for a perfect crystal, since a real one's defects can outnumber so few carriers. At 300 and 600 K so few carriers cross the gap that they aren't given.", "The values without an axis are for grains of all orientations side by side. In so low a symmetry the axes are the conductivity's principal ones, which are found anew at each doping and temperature. It can conduct under 5% as well along the third as it does at best, so the coefficient there is of little use."]}, "run_times": {"this_property": ["r²SCAN single point, 2 runs (34 atoms): 6 s (36 k-points) and 14 s (126 k-points) on 16 vCPUs (AMD EPYC).", "r²SCAN single point with band energies, 3 runs (34 atoms, 36 k-points): from 7 s (bands at 15 k-points) to 13 s (bands at 85 k-points) on 16 vCPUs (AMD EPYC), summing to 29 s.", "r²SCAN+SOC single point with band energies, 2 runs (34 atoms, 36 k-points): 29 s (bands at 40 k-points) and 33 s (bands at 64 k-points) on 16 vCPUs (AMD EPYC).", "r²SCAN+SOC single point with band energies (34 atoms, 36 k-points, bands at 196 k-points): 74 s on 16 vCPUs (Intel Xeon).", "BoltzTraP2, band interpolation and Boltzmann transport, 3 runs (34 atoms, 5 bands): from 8 s (128 irreducible k-points) to 9 s (254 irreducible k-points) on 4 vCPUs (AMD EPYC), summing to 25 s.", "BoltzTraP2, band interpolation and search for valleys (34 atoms, 5 bands, 64 irreducible k-points): 2 s on 4 vCPUs (Intel Xeon).", "Together these used 51 vCPU-minutes."]}}